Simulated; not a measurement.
{"formula": "MgAg2Sn", "space_group": "P4/mmm", "property": "Bader charges", "method": {"name": "r²SCAN, with Bader's analysis of the density", "program": "our DFT code", "known_error": "In our tests on over 100 crystals, our DFT code's and VASP's mean charges of an element differed by 0.01 e in the median, and by about 0.3 e at most, in perchlorates, where our DFT code's match a calculation with all the electrons."}, "notes": ["A Bader charge is not an oxidation state: in a salt it's usually smaller, and in an alloy it also counts how the atoms share the space.", "Our own script averages the atoms' charges, and gives any maximum of the density on a bond between two like atoms of a non-metal or metalloid to those atoms.", "Electrons between the atoms, as in an electride, count as an atom's unless the density has a maximum there.", "The values leave out spin–orbit coupling.", "The remaining notes are on the crystal's structure and ground state.", "r²SCAN puts grey tin, the reference for Sn, about 0.1 eV per atom too far below white tin, the metal (against the real difference in Mehl et al., arXiv:2010.07168). So a metal's formation energy can be about 0.1 eV too high for each Sn atom, as our fit to measured intermetallics also finds, with a wide scatter. That changes its energy above the hull only where elemental Sn is a competing phase."], "caution": "The crystal's structure or ground state is in some doubt; see the notes after the results.", "values": {"mean_charges_e": {"Mg": 1.59, "Ag": -0.73, "Sn": -0.13}, "mean_basin_volumes_Å3": {"Mg": 6.3, "Ag": 24.0, "Sn": 24.6}}, "structure": {"cell": {"a": 3.571, "c": 6.184}, "sites": [["Mg", "1a", 0, 0, 0], ["Ag", "2h", 0.5, 0.5, 0.2324], ["Sn", "1b", 0, 0, 0.5]], "relaxed_in": "r²SCAN", "starting_structure": "a calculated one from the Alexandria database"}, "ground_state": {"method": "r²SCAN", "program": "our DFT code", "energy_above_hull_meV_per_atom": 81, "magnetic_order": "none"}, "notes_on_the_results": {"notes": ["The remaining notes are on the crystal's structure and ground state.", "Another structure of this formula, one from Alexandria in space group P4/mmm too but with its atoms arranged differently, lies 36 meV per atom below the crystal."]}, "run_times": {"this_property": ["Our DFT code, r²SCAN single point with Bader charges (4 atoms, 2,700 k-points): 22 s on 4 vCPUs (Intel Xeon)."]}}